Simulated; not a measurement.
{"title": "Ligand's removal by a hydrogen atom, on α-cristobalite SiO₂(101) with 4.9 single silanols per nm²: first Zr(NEtMe)₄ binds at O–H and loses NEtMe as HNEtMe; and in this step an H atom takes the grafted group's NEtMe, as HNEtMe", "sort": "ligand's removal by a hydrogen atom", "process": "Steps of this sort occur in a plasma's half-cycle of atomic layer deposition. These molecules and this surface are one of many combinations that were calculated for comparison, and need not be a working process.", "equation": "O–Zr(NEtMe)₃* + H → O–Zr(NEtMe)₂* + HNEtMe", "notation": "A star marks what is bound to the surface. The atoms before a grafted atom count the surface's hydrogens that its ligands have taken, and it may be bonded to more. NEtMe is ethylmethylamido.", "surface": "α-cristobalite SiO₂(101) with 4.9 single silanols per nm², carrying the product of O–H* + Zr(NEtMe)₄ → O–Zr(NEtMe)₃* + HNEtMe. Its Zr atom is bonded to one O and one OH of the face's own", "molecules": ["Zr(NEtMe)₄, tetrakis(ethylmethylamido)zirconium (TEMAZ)", "H, hydrogen atom", "HNEtMe, ethylmethylamine"], "series": [{"series": "on α-cristobalite SiO₂(101) with 4.9 single silanols per nm²: first M(NEtMe)₄ binds at O–H and loses NEtMe as HNEtMe; and in this step an H atom takes the grafted group's NEtMe, as HNEtMe", "what_changes": "the central atom M", "here": "Zr"}, {"series": "on α-cristobalite SiO₂(101) with 4.9 single silanols per nm²: first ZrL₄ binds at O–H and loses L as HL; and in this step an H atom takes the grafted group's L, as HL", "what_changes": "the ligand L", "here": "NEtMe"}], "method": {"slab": "The slab was cut from the bulk crystal, with two sheets of tetrahedra. Its lowest layers are held at the bulk's places, and their cut bonds are capped with H. Its top was annealed with the learned potential PET-MAD-S 1.6, and r²SCAN+rVV10 then chose among several forms. The cell has r²SCAN+rVV10's own lattice constants. For this record DFT relaxed all but the 40 held atoms of the slab's 148 (ZrSi₃₂C₉H₃₉N₃O₆₄), in a periodic cell of 12.86 by 12.86 Å at 99° (1.63 nm²) that is 25 Å high. Any DFT that went into making the slab beforehand, as for its lattice constants, was done in our DFT code, another plane-wave PAW code.", "dft": "Plane-wave PAW DFT in VASP 6.6.1, with a cutoff of 500 eV, the Γ point alone, Gaussian smearing of 0.01 eV and a dipole correction. Each gas is one molecule in a box, at the same cutoff. The PAW datasets are VASP's C_GW_new, H_GW, N_GW_new, O_GW_new, Si and Zr_sv_GW, whose projectors are applied in real space on slabs. Structures were converged on r²SCAN+rVV10's own forces, to 0.03 eV/Å unless a doubt says otherwise, by our optimiser, in which a learned potential only chooses the next point. Each energy is then a single point from a fresh start, with its total moment held at a whole number. Where a closed shell on a slab had orbitals that polarise easily, or a narrow gap, a start with opposed moments was tried too, and a triplet if that won, if the gap was narrow or, in r²SCAN+rVV10, if one atom had filled and empty levels close together. A molecule with a small gap was tried at other total moments. Other methods began from r²SCAN+rVV10's moments, and on a slab kept an open shell's total. The lowest state is given, and that search can miss a lower one. The values in HSE06-D3(BJ), rev-vdW-DF2 and RPBE are such single points on r²SCAN+rVV10's structures, and not those methods' own minima or saddles. RPBE has no dispersion term, so can put a state that dispersion binds, as it does a large adsorbed molecule, far too high. Short launches in RPBE start each run, seed its spins, and print the charges of r²SCAN+rVV10's orbitals, which they then hold still. Their energies and forces, of which VASP can warn, aren't used.", "search": "Paths were searched with the potential PET-MAD (PET-MAD-S 1.6, learned from r²SCAN without spin), with D3(BJ) added. From 3 choices of reacting atoms it relaxed 160 poses with the bonds half made, tried to climb from 12 of them to saddles, and drove the bonds from 52 other starts, and found 0 paths. A path, or another reaction altogether, may exist.", "zero_point_terms": "They are harmonic, from the vibrations of 19 atoms at and around the reacting bonds, with all the others held. Each is for r²SCAN+rVV10's own states, and needn't suit a method whose value is between others. DFT's are from central differences of 0.03 Å, which soften the turning of an X–H, so that a free H₂'s or HF's reads up to about 200i cm⁻¹. "}, "known_errors": ["This sort of step hasn't been checked against measurements. Where 17 of our saddles' energies from the gas were set against experiments, mostly for small molecules on silicon and metals, r²SCAN+rVV10 was off by 0.38 eV on average (70% of their mean size), and too low in 16. On the same structures the error was 0.30 eV (55%) in rev-vdW-DF2, 0.28 eV (51%) in RPBE. These checks, and any counts of repeated searches, are from calculations in our DFT code, another code. On our DFT code's structures for 81 cases, VASP's barriers and energies differed from that code's by a mean 0.016 eV in r²SCAN+rVV10 (1.4% of their mean size), by 0.009 eV or less in HSE06-D3(BJ) and RPBE (under 1%), and by 0.031 eV in rev-vdW-DF2 (3%). In the 38 quickest of 64 cases that were repeated whole, r²SCAN+rVV10's values differed by a median 0.013 eV (1%). But three of those searches ended with another path or site, and had values up to fourfold, or 1.5 eV, apart.", "In 97 random steps of this kind, searched with one potential, a second search with twice the tries found a path more than 0.1 eV lower, or one with no barrier, in 16, where barriers averaged 0.9 eV. Three slower ones hadn't ended, and neither search can find a mechanism that wasn't among its routes.", "In our DFT code, a finer k-mesh moved barriers and reaction energies by under 0.01 eV on average (under 1%), and by 0.17 eV at most.", "Energies are electronic ones, extrapolated to no smearing, with no zero-point, thermal or entropy terms and no spin–orbit coupling. They hold for this slab and coverage, and the slab's size wasn't varied for this case."], "reacting_bonds": {"where_the_product's_search_began": "at the ligand's N", "bonds_to_form": ["H149–N127"], "bonds_free_to_break_or_stay": ["Zr112–N127"]}, "outcome": "No path for this step was found, so the barrier is unknown. One search ended thus: “The search with the potential found no path.” The product is the lowest that a separate search with the potential found, relaxed by DFT. Another try, which DFT followed, gave no path either.", "values": [{"quantity": "barrier", "definition": "No path was found.", "eV": null}, {"quantity": "reaction energy", "definition": "The energy of the products apart less that of the reactants apart. It's negative where the step releases energy.", "eV": {"r²SCAN+rVV10": -0.3, "HSE06-D3(BJ)": -0.35, "rev-vdW-DF2": -0.39, "RPBE": -1.24}, "agreement": "The slab's 3 methods with dispersion agree on the sign, and span 0.09 eV, or 30% of r²SCAN+rVV10's value. RPBE, without dispersion, has the same sign as r²SCAN+rVV10.", "zero_point_term_to_add_eV": {"r²SCAN+rVV10": 0.32}}], "notes": ["HSE06-D3(BJ)'s exact exchange is on VASP's coarser grid (PRECFOCK = Fast). "], "states": {"about": "All of these are r²SCAN+rVV10's, unless a key names another method. An atom's number is its place in the cell, and a bonded neighbour is any atom within about 1.3 times the sum of the covalent radii, which at a saddle can be a mere contact. Stiff vibrations are the harmonic ones above 1300 cm⁻¹, of the atoms around the reacting bonds alone. An atom's moment is that within its Voronoi cell. A slab's gap and edges are those of the whole thin slab at its k-points, surface states and underside included, so they aren't the material's own. Where a molecule has no bound empty level, its LUMO is a state of its box. The dipole is the whole cell's, and is positive where its positive end is on top. Bader's charges are from VASP's smooth valence density, in basins that critic2 found, and in tests lay up to 0.23 e from those of our DFT code (about 6% of Si's, and 10% of H's). ", "in_order": [{"state": "the surface before the step", "is": "a minimum", "lengths_Å": {"Zr112–N127": 2.05}, "bonded_neighbours_Å": {"Zr112": "O98 2.01, O104 2.56, N127 2.05, N139 2.05, N115 2.14", "N127": "C128 1.45, C126 1.46, Zr112 2.05"}, "bader_charges_e": {"Zr112": 2.45, "N127": -1.28}, "gap_eV": {"r²SCAN+rVV10": 3.58, "HSE06-D3(BJ)": 4.35}, "band_edges_from_the_vacuum_eV": {"r²SCAN+rVV10": {"highest_filled": -4.76, "lowest_empty": -1.18}, "HSE06-D3(BJ)": {"highest_filled": -5.37, "lowest_empty": -1.02}}, "dipole_e_Å": 0.32}, {"state": "the arriving gas", "is": "an atom of H", "bonded_neighbours_Å": {"H149": "none"}, "bader_charges_e": {"H149": 0.0}, "moments_muB": {"molecule": 1.0, "H149": 1.0}}, {"state": "the surface after the step", "is": "a minimum", "stiff_vibrations_per_cm": [3517], "bonded_neighbours_Å": {"Zr112": "O98 2.03, O104 2.29, N139 2.03, N115 2.13, C116 2.78, C140 2.84"}, "bader_charges_e": {"Zr112": 2.01}, "moments_muB": {"cell": 1.0, "Zr112": 0.67}, "gap_eV": {"r²SCAN+rVV10": 1.57, "HSE06-D3(BJ)": 2.18}, "band_edges_from_the_vacuum_eV": {"r²SCAN+rVV10": {"highest_filled": -2.83, "lowest_empty": -1.26}, "HSE06-D3(BJ)": {"highest_filled": -3.29, "lowest_empty": -1.11}}, "dipole_e_Å": 0.35}, {"state": "the leaving gas", "is": "a molecule of C₃H₉N", "lengths_Å": {"H149–N127": 1.02}, "bonded_neighbours_Å": {"N127": "H149 1.02, C128 1.45, C126 1.46", "H149": "N127 1.02"}, "bader_charges_e": {"N127": -1.16, "H149": 0.39}, "homo_lumo_gap_eV": {"r²SCAN+rVV10": 5.12, "HSE06-D3(BJ)": 5.58}}]}, "structures": {"about": "Positions in Å of the reacting groups and the atoms that hold them, with the vacuum along +z. The slab is periodic in its plane, so two bonded atoms may be printed a cell apart. The minima and saddles are r²SCAN+rVV10's.", "the surface before the step": "O98 1.55 11.29 13.79; O104 4.63 11.68 14.20; Zr112 2.44 11.77 15.52; N115 2.93 13.83 15.86; C116 4.02 14.62 15.29; C125 -1.52 11.11 15.72; C126 -0.51 12.21 16.04; N127 0.73 11.73 16.64; C128 0.56 11.27 18.00; H129 -1.86 10.60 16.62; H130 -1.08 10.37 15.05; H131 -2.40 11.53 15.23; H132 -0.26 12.73 15.10; H133 -0.98 12.97 16.69; H134 1.51 10.94 18.41; H135 -0.15 10.43 18.09; H136 0.17 12.08 18.65; N139 3.54 10.44 16.62; C140 4.60 10.95 17.47", "the surface after the step": "O98 1.48 11.34 13.81; O104 4.73 11.40 14.06; Zr112 2.83 11.88 15.24; N115 1.98 13.62 16.12; C116 0.83 13.02 16.79; N139 3.53 10.70 16.74; C140 4.62 11.39 17.38"}, "run_times": ["search for the lowest product with the learned potential PET-MAD and D3(BJ), 2 runs (149 to 161 atoms): 587 to 1,404 s each on 16 vCPUs (AMD EPYC, Intel Xeon).", "first guesses at the step's saddles with the learned potential PET-MAD and D3(BJ) (161 atoms): 846 s on 16 vCPUs (AMD EPYC).", "relaxations with a learned potential, and not DFT (148 atoms): 65 s on one shared H100.", "checks of the proposed structures with the learned potential PET-MAD and D3(BJ) (161 atoms): 88 s on 8 vCPUs (AMD EPYC).", "r²SCAN+rVV10 relaxation in VASP, with the learned potential PET-MAD choosing the steps (112 atoms): 765 s on 16 vCPUs (AMD EPYC).", "r²SCAN+rVV10 single point in VASP, after a rough start in RPBE, 18 runs (112 to 149 atoms): 283 to 1,440 s each on 32 vCPUs (AMD EPYC, Intel Xeon).", "r²SCAN+rVV10 relaxation of a molecule in VASP, with the learned potential PET-MAD choosing the steps, 4 runs (1 to 49 atoms): 104 to 4,454 s each on 8 vCPUs (AMD EPYC).", "r²SCAN+rVV10 single point of a molecule in VASP, after a rough start in RPBE, 4 runs (1 to 49 atoms): 138 to 6,164 s each on 8 vCPUs (AMD EPYC, Intel Xeon).", "r²SCAN+rVV10 relaxation in VASP, with the learned potential PET-MAD choosing the steps, 14 runs (136 to 148 atoms): 612 to 4,631 s each on 32 vCPUs (AMD EPYC, Intel Xeon).", "search for the step's paths with the learned potential PET-MAD and D3(BJ) (149 atoms): 9,264 s on 16 vCPUs (AMD EPYC).", "rev-vdW-DF2 single point of a molecule in VASP, after a rough start in RPBE, 2 runs (1 to 13 atoms): 63 to 68 s each on 8 vCPUs (AMD EPYC, Intel Xeon).", "RPBE single point of a molecule in VASP, after a rough start in RPBE, 2 runs (1 to 13 atoms): 33 to 38 s each on 8 vCPUs (AMD EPYC, Intel Xeon).", "HSE06-D3(BJ) single point of a molecule in VASP, after a rough start in RPBE, 2 runs (1 to 13 atoms): 40 to 51 s each on 8 vCPUs (AMD EPYC, Intel Xeon).", "rev-vdW-DF2 single point in VASP, after a rough start in RPBE, 8 runs (136 to 149 atoms): 395 to 936 s each on 16 vCPUs (AMD EPYC, Intel Xeon).", "RPBE single point in VASP, after a rough start in RPBE, 8 runs (136 to 149 atoms): 252 to 711 s each on 16 vCPUs (AMD EPYC, Intel Xeon).", "HSE06-D3(BJ) single point in VASP, after a rough start in RPBE, 8 runs (136 to 149 atoms): 733 to 2,389 s each on 32 vCPUs (AMD EPYC, Intel Xeon).", "r²SCAN+rVV10 force constants by finite differences in VASP, 7 runs (136 to 149 atoms): 3,914 to 33,425 s each on 32 vCPUs (AMD EPYC).", "r²SCAN+rVV10 force constants by finite differences in VASP, 2 runs (1 to 13 atoms): 332 to 3,278 s each on 8 vCPUs (AMD EPYC).", "r²SCAN+rVV10 search for saddles and their ends in VASP, with the learned potential PET-MAD choosing the steps (149 atoms): 44,701 s on 32 vCPUs (AMD EPYC)."]}